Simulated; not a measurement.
{"formula": "La4Al6O15", "space_group": "C2/c", "property": "band gap", "method": {"name": "HSE06, without phonons or spin–orbit coupling, but for the values that name the coupling", "program": "dft"}, "notes": ["Coordinates of k are in the reciprocal axes of the conventional cell."], "values": {"band_gap_eV": 6.13, "gap_type": "indirect, but nearly direct", "valence_top_at": "zone-boundary point k = (0.5, 0.5, −0.5)", "conduction_bottom_at": "Γ", "least_direct_gap_eV": 6.15, "least_direct_gap_at": "Γ", "band_gap_with_spin_orbit_eV": 6.13}, "structure": {"cell": {"a": 12.885, "b": 4.998, "c": 21.027, "beta": 93.51}, "sites": [["La", "8f", 0.1362, 0.2056, 0.3004], ["La", "8f", 0.1449, 0.2232, 0.1024], ["Al", "8f", 0.0789, 0.2603, 0.6948], ["Al", "8f", 0.0842, 0.2903, 0.9143], ["Al", "8f", 0.1626, 0.1845, 0.4748], ["O", "4e", 0, 0.8869, 0.25], ["O", "8f", 0.0313, 0.1568, 0.6192], ["O", "8f", 0.0726, 0.3928, 0.1977], ["O", "8f", 0.0792, 0.3591, 0.4206], ["O", "8f", 0.1182, 0.1404, 0.9879], ["O", "8f", 0.1792, 0.2029, 0.8614], ["O", "8f", 0.1989, 0.1041, 0.7071], ["O", "8f", 0.2065, 0.3128, 0.551]], "relaxed_in": "r²SCAN", "starting_structure": "a calculated one from the Materials Project"}, "ground_state": {"method": "r²SCAN", "program": "dft", "energy_above_hull_meV_per_atom": 113, "band_gap_eV": 5.09, "magnetic_order": "none"}, "notes_on_the_results": {"notes": ["Spin–orbit coupling doesn't change the gap in r²SCAN on this structure, and so is taken not to change HSE06's.", "The remaining notes are on the crystal's structure and ground state.", "The crystal's relaxation began in space group C2 with 50 atoms in the primitive cell, and ended within 0.03 Å of the higher symmetry of space group C2/c."], "on_the_method": {"known_error": "In our tests on 19 crystals other than halides to which it gave over 6 eV, HSE06 missed the measured gap, mostly an edge of absorption, by 0.65 eV on average, and was usually too narrow."}}, "run_times": {"this_property": ["HSE06 single point with band energies (50 atoms, 12 k-points, bands at 4 k-points): 44 s on 32 vCPUs (AMD EPYC).", "r²SCAN+SOC single point with band energies (50 atoms, 15 k-points, with a search for the band edges over many further k-points): 62 s on 16 vCPUs (AMD EPYC).", "Together these used 40 vCPU-minutes.", "Of these, the runs added for a study of the band edges with spin–orbit coupling (methods run: r²SCAN+SOC) used 17 vCPU-minutes.", "A calculation may also rest on runs that weren't added for it."]}}